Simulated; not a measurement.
{"formula": "Zr5Mn4Ga", "space_group": "Pmmm", "property": "relaxed structure and formation energy", "method": {"name": "r²SCAN", "program": "dft", "known_error": "On magnetic metals in our tests, it missed measured formation enthalpies by 0.08 eV per atom and volumes by 2% on average. Its competing phases and elements may have used any of our builds. Put on one zero, their energies agreed within 0.13 meV per atom in nine of ten, but about one magnetic run in fifty ended in another state."}, "notes": ["A learned potential took the relaxation's first steps, and DFT finished it. No distortion of lower symmetry was looked for, except any that an order of spins or orbitals brings, so the crystal may be unstable against one.", "The hull is built from a list of measured and predicted phases of these elements, in the same method. Most of those were relaxed by a learned potential and then loosely by DFT, which in a few left the potential's cell as it was.", "In our tests the cohesive energies of 22 transition metals missed by 0.4 eV per atom on average, and a compound carries its elements' errors in proportion.", "The states at the Fermi level are averaged over about 0.1 eV.", "A label such as Zr1 counts that element's sites, in the structure's order.", "The formation energy is relative to ω-Zr (lower in r²SCAN than its usual form), antiferromagnetic δ-Mn (lower in r²SCAN than its usual form) and α-Ga.", "Our list of phases has no other structure of this formula, so none was compared.", "r²SCAN can give a metal moments that are too large, or that the real one lacks, and can choose the wrong order.", "r²SCAN's large moments on Mn made several metals' volumes over 5% too large in our tests."], "caution": "Some of these results are doubtful; see the notes after them.", "structure": {"cell": {"a": 3.087, "b": 4.009, "c": 15.197}, "sites": [["Zr", "1a", 0, 0, 0], ["Zr", "2q", 0, 0, 0.1997], ["Zr", "2q", 0, 0, 0.4008], ["Mn", "2t", 0.5, 0.5, 0.1006], ["Mn", "2t", 0.5, 0.5, 0.2953], ["Ga", "1h", 0.5, 0.5, 0.5]], "relaxed_in": "r²SCAN", "before_relaxation": {"source": "a guess, made by putting other elements into a known structure and scaling its cell", "space_group": "P4/mmm", "cell": {"a": 3.245, "c": 15.762}, "sites": [["Zr", "1a", 0, 0, 0], ["Zr", "2g", 0, 0, 0.2005], ["Zr", "2g", 0, 0, 0.3956], ["Mn", "2h", 0.5, 0.5, 0.1007], ["Mn", "2h", 0.5, 0.5, 0.3037], ["Ga", "1d", 0.5, 0.5, 0.5]]}}, "values": {"formation_energy_eV_per_atom": -0.129, "energy_above_hull_meV_per_atom": 132, "cohesive_energy_eV_per_atom": 4.55, "band_gap_eV": 0.0, "states_at_fermi_level_per_eV_per_atom": 0.71, "unenhanced_sommerfeld_coefficient_mJ_per_K2_per_mol_of_atoms": 1.68, "density_g_per_cm3": 6.58, "volume_Å3_per_atom": 18.8, "magnetic_order": "antiferromagnetic", "kind_of_order_is_decided_in_this_method": true, "net_moment_μB_per_formula_unit": 0.0, "dimensions_of_bonding": 3, "is_polar": false, "nearest_neighbours_Å": {"Zr–Mn": 2.92, "Zr–Ga": 2.94}, "neighbours": {"Zr1": "8 Mn at 2.96 Å and 4 Zr (2 at 3.04 and 2 at 3.09 Å) [cuboctahedron]", "Zr2": "8 Mn (4 at 2.92 and 4 at 2.94 Å) and 4 Zr (1 at 3.04, 1 at 3.06 and 2 at 3.09 Å) [cuboctahedron]", "Zr3": "4 Ga at 2.94 Å, 4 Mn at 2.99 Å and 4 Zr (1 at 3.02, 1 at 3.06 and 2 at 3.09 Å) [cuboctahedron]", "Mn1": "8 Zr (4 at 2.94 and 4 at 2.96 Å) and 4 Mn (1 at 2.96, 1 at 3.06 and 2 at 3.09 Å) [cuboctahedron]", "Mn2": "8 Zr (4 at 2.92 and 4 at 2.99 Å), 3 Mn (1 at 2.96 and 2 at 3.09 Å) and 1 Ga at 3.11 Å [cuboctahedron]", "Ga": "8 Zr at 2.94 Å, 2 Ga at 3.09 Å and 2 Mn at 3.11 Å [cuboctahedron]"}, "lowest_mixture_of_other_formulas": [{"formula": "ZrMn2", "space_group": "P6_3/mmc", "share_of_atoms": 0.6, "formation_energy_eV_per_atom": -0.171, "structure_is_from": "the Materials Project"}, {"formula": "Zr2Ga", "space_group": "I4/mcm", "share_of_atoms": 0.3, "formation_energy_eV_per_atom": -0.53, "structure_is_from": "the Materials Project"}, {"formula": "Zr", "share_of_atoms": 0.1}], "energy_above_that_mixture_meV_per_atom": 132}, "notes_on_the_results": {"notes": ["The crystal's relaxation began in space group P4/mmm with 10 atoms in the primitive cell, and didn't keep that symmetry.", "Against the structure on which the magnetic orders were first compared, the lowest one's relaxation strains the crystal by up to 14.8%."]}, "run_times": {"relaxation_and_ground_state": ["The learned potential PET-OMat, first guess at the structure, which DFT may not use (10 atoms): 9 s on 4 vCPUs (AMD EPYC).", "r²SCAN single point, 6 runs (10 atoms, spin-polarised): from 19 s (50 k-points) to 45 s (256 k-points, light settings) on 4 vCPUs (AMD EPYC), summing to 3.6 min.", "r²SCAN relaxation, 8 runs (spin-polarised): from 10 s (10 atoms, 256 k-points, 2 steps) to 69 s (20 atoms, 112 k-points, 10 steps) on 16 vCPUs (AMD EPYC), summing to 4.7 min.", "r²SCAN single point, 10 runs (10 atoms, spin-polarised, light settings): from 17 s (196 k-points) to 30 s (256 k-points) on 4 vCPUs (AMD EPYC), summing to 3.8 min.", "r²SCAN single point, 37 runs (spin-polarised): from 10 s (20 atoms, 128 k-points, light settings) to 46 s (20 atoms, 240 k-points) on 16 vCPUs (AMD EPYC), summing to 12 min.", "r²SCAN single point with band energies (20 atoms, 240 k-points, bands at 116 k-points, spin-polarised): 95 s on 16 vCPUs (AMD EPYC).", "Together these used 5.4 vCPU-hours."]}}